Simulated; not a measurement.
{"formula": "CuZrTiS4", "space_group": "Imma", "property": "magnetic ground state among collinear orders", "method": {"name": "r²SCAN", "program": "dft", "known_error": "On metals with no moment on V to Ni or in an f shell in our tests, it told rightly whether a magnet has a net moment or is an antiferromagnet in 4 of 7, gave moments to 7 of 18 that have no magnetic order, and made weak magnets' moments several times too large. Its competing phases and elements may have used one too. Put on one zero, their energies agreed within 0.13 meV per atom in nine of ten, but about one magnetic run in fifty ended in another state."}, "notes": ["The moments are spins alone, and a site's is that within a sphere whose radius is about 0.4 of its atom's shortest bond.", "The polarisation is averaged over about 0.1 eV.", "Without a U, r²SCAN can turn an insulating sulfide or selenide with moments into a metal, as r²SCAN did GaV₄S₈ in our tests, though most such metals had no gap in HSE06 either."], "caution": "Some of these results are doubtful; see the notes after them.", "structure": {"cell": {"a": 7.142, "b": 7.317, "c": 10.186}, "sites": [["Cu", "4e", 0, 0.25, 0.631], ["Zr", "4a", 0, 0, 0], ["Ti", "4c", 0.25, 0.25, 0.25], ["S", "8h", 0, 0.014, 0.2517], ["S", "8i", 0.2495, 0.25, 0.4931]], "relaxed_in": "r²SCAN", "starting_structure": "a calculated one from the Materials Project"}, "values": {"magnetic_order": "ferromagnetic", "kind_of_order_is_decided_in_this_method": false, "net_moment_μB_per_formula_unit": 0.72, "magnetisation_T": 0.063, "site_moments_μB": {"Zr": 0.06, "Ti": 0.48}, "spin_polarisation_at_fermi_level_percent": 57, "list_of_orders": [{"order": "parallel spins", "energy_meV_per_magnetic_atom": 0}, {"order": "spins opposed in none of the Ti–Ti pairs at 3.57 Å, half at 6.27 Å and none at 7.14 Å", "energy_meV_per_magnetic_atom": 0.0}, {"order": "spins opposed in none of the Ti–Ti pairs at 3.57 Å, all at 6.27 Å and none at 7.14 Å (0.3 μB on Ti)", "energy_meV_per_magnetic_atom": 9.0}, {"order": "spins opposed in all of the Ti–Ti pairs at 7.14 Å (0.5 μB on only half of the Ti)", "energy_meV_per_magnetic_atom": 9.6}, {"order": "spins opposed in all of the Ti–Ti pairs at 3.57 Å, all at 6.27 Å and none at 7.14 Å (0.3 μB on Ti)", "energy_meV_per_magnetic_atom": 12.0}]}, "ground_state": {"method": "r²SCAN", "program": "dft", "energy_above_hull_meV_per_atom": 5}, "notes_on_the_results": {"notes": ["By their coarse meshes of k-points, the list's energies can be several meV off.", "The magnetic order is undecided, since the lowest states are too close to rank with confidence. One of them has opposed spins and no net moment, and the values are for another. DFT often gives a metal weak moments that the real one lacks, so this one's may not be real.", "This is the lowest state found from nine collinear starts. The list's distances and energies, per Ti, are from rougher runs with fewer k-points, on the structure relaxed from parallel spins. With the full k-points, and relaxed only where that promised a gain, the best other state lies 2.4 meV per Ti higher. The list leaves out further states, from +10.4 up."]}}